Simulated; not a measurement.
{"formula": "V2WO8", "space_group": "Cm", "property": "point defect", "of": {"defect": "N on O's site", "site": ["O", "2a", 0.8981, 0, 0.112]}, "method": {"name": "r²SCAN supercell at one k-point, searched from several starting structures in PBEsol, corrected for its size, and set against HSE06's band edges", "program": "VASP 6.6.1, with our DFT code for the band edges and the permittivity, our DFT code for the search for higher spins, and pydefect 0.10.1 for the correction", "known_error": "Twenty-four acceptors' levels were 0.26 eV from measured ones on average, and mostly too deep; formation energies were 0.5 eV off for Schottky and Frenkel pairs, nearly all in halides, and a like calculation of neutral oxygen vacancies was 0.8 eV off."}, "notes": ["N₂ and O₂ are taken as no richer than at 1000 K and 1 bar, and all else is at 0 K.", "The remaining notes are on the crystal's structure and ground state.", "The gap in r²SCAN is typically 20 to 30% too narrow, by our tests."], "caution": "Some of these results are doubtful; see the notes after them.", "values": {"host_band_gap_eV": 2.67, "stable_charges": [1, 0, -1], "transition_levels": [{"charges": "+1/0", "above_valence_band_eV": null, "below_conduction_band_eV": null}, {"charges": "0/-1", "above_valence_band_eV": 1.74, "below_conduction_band_eV": 0.92}], "formation_energy_with_fermi_level_at_valence_band_top_eV": {"+1": null, "0": 4.09, "-1": 5.83}, "formation_energy_with_fermi_level_in_mid_gap_eV": 4.09, "growth_for_these_energies": {"favours_the_defect": "most", "chemical_potentials_from_elements_at_0_K_eV": {"N": -1.03, "O": -1.4}, "in_equilibrium_with": ["the phases into which the crystal would decompose, in its place", "N₂ gas at 1000 K and 1 bar", "solid V₂O₅ from our own calculations", "solid V₆O₁₃ from the Materials Project"]}, "unpaired_electrons": {"+1": null, "0": 1, "-1": 0}, "capture_of_a_carrier": {"charge_before": -1, "captures": "hole", "zero_phonon_line_eV": 1.74, "relaxation_energy_eV": 0.87, "mean_phonon_energy_meV": 61, "huang_rhys_factor": 14.3, "classical_barrier_to_nonradiative_capture_eV": 0.22, "emission_peak_if_radiative_eV": 0.87, "emission_width_at_300_K_eV": 0.6}}, "structure": {"cell": {"a": 18.967, "b": 3.665, "c": 4.107, "beta": 90.12}, "sites": [["V", "2a", 0, 0, 0], ["V", "2a", 0.3792, 0, 0.2066], ["W", "2a", 0.1899, 0, 0.0252], ["O", "2a", 0.0007, 0, 0.6158], ["O", "2a", 0.0908, 0, 0.0978], ["O", "2a", 0.1898, 0, 0.6052], ["O", "2a", 0.2884, 0, 0.1023], ["O", "2a", 0.3777, 0, 0.5907], ["O", "2a", 0.4806, 0, 0.0955], ["O", "2a", 0.6894, 0, 0.1147], ["O", "2a", 0.8981, 0, 0.112]], "relaxed_in": "r²SCAN", "starting_structure": "a calculated one from the Alexandria database"}, "ground_state": {"method": "r²SCAN", "program": "our DFT code", "energy_above_hull_meV_per_atom": 25, "magnetic_order": "none"}, "notes_on_the_results": {"notes": ["Charges from +1 to −1 were calculated, in a supercell of 99 atoms whose images lie 11.0 Å apart. There, at one mean-value k-point, away from Γ, VASP relaxed eleven defect structures with PBEsol, and then, with r²SCAN, the best at each charge that the defect held. A relaxation stops, often at its first step in the second functional, once it is predicted to gain under 4 meV more in the first or 8 meV in the second, and that gain is counted. One that runs out of steps may have up to 50 meV left. The size correction (after Kumagai and Oba) uses a static permittivity of 6 to 127 by axis. Of three sites it is on the one that is lowest at a charge of −1, by 0.06 and 0.36 eV in PBEsol. Its other charges were started only there, and on another site its levels may differ. Of the eight sites that O has, only three were calculated.", "Aligned by the mean electrostatic potential, HSE06's valence-band top lies 0.68 eV below r²SCAN's, and its conduction-band bottom 0.43 eV above r²SCAN's, whose gap is 1.55 eV with the supercell's settings. These values leave out spin–orbit coupling, which hardly changes the ground state's gap. Unless it is said below, a deep level stays put while those edges move, so its depth changes by that edge's shift.", "At a charge of −1, it has 3 V at 1.86 to 1.93 Å, where O had 3 V at 1.91 to 1.99 Å. At a charge of 0, with one unpaired electron and 50% of the atoms' spin on one N, it has 3 V at 1.93 to 2.05 Å, where O had 3 V at 1.91 to 1.99 Å. At a charge of +1, with two unpaired electrons and 57% of the atoms' spin on one N, it has 2 V at 1.99 Å, where O had 3 V at 1.91 to 1.99 Å (of which 1 V is now 2.46 Å away), and lies 0.4 Å off the site.", "These energies put the crystal 25 meV per atom above its competing phases of other formulas, which is within the functional's error, so it is taken as level with them, which narrows the chemical potentials' range or fixes them.", "Where a closed shell's last filled and first empty orbitals lay close in energy and were at least partly localised, our DFT code relaxed it in r²SCAN both without spin and as a triplet. For the charge of +1, where they lay 0.61 eV apart, the triplet was then relaxed in VASP too, and there it lies 0.61 eV lower than the closed shell, and so takes its place. No state with opposed spins and no net moment was sought.", "At a charge of −1 the defect can capture a hole from the valence-band top, which frees 1.74 eV. The atoms then move, by 2.7 amu^½ Å in mass-weighted distance, and give 0.87 eV to phonons, so the emission peaks at 0.87 eV. Of that relaxation, 0.27 eV is the correction for the cell's size, mostly for the ions' polarisation beyond it. The motion and its forces are only those within the cell. By the forces that set off that motion, the phonons' mean energy is 61 meV, and so the Huang–Rhys factor is 14. That makes the band 0.54 eV wide at half its height in the cold, and 0.60 eV at 300 K. The two states' parabolas cross 0.22 eV up, which is the classical barrier to capture without light. Any error in HSE06's gap passes into these energies. Stiff modes rule the phonons' mean energy, so the Huang–Rhys factor is a lower bound. The hole is taken from its band's edge, though by this method it first traps itself in this crystal, by 0.37 eV, which would lower the zero-phonon line by as much. In our tests in GaN, this method's emission peaks were 0.15 to 0.9 eV too low.", "Each charge's spin was chosen at a k-point that splits degenerate levels, and in PBEsol unless another came close there or a triplet was run as above, so a higher one may be the true one. Only the nearest neighbours are listed, so longer bonds may be left out. In such a compound of V and W, HSE06's gap may be too wide as well as too narrow, and the levels' depths err with it. The edges' error also passes into the formation energies of charged states, and of those with a shallow or localised carrier.", "With two or more holes, this defect may have a lower structure than the search found, since the atoms around it can then bond or move in more ways than were tried. So the values that this is likeliest to change aren't given, and the others are for the structures that were found."]}, "run_times": {"this_property": ["Our DFT code, r²SCAN single point (11 atoms, 60 k-points): 7 s on 4 vCPUs (AMD EPYC).", "Our DFT code, HSE06 single point with band energies (11 atoms, 64 k-points, bands at 5 k-points): 89 s on 16 vCPUs (AMD EPYC).", "Our DFT code, r²SCAN single point with band energies (11 atoms, 189 k-points, bands at 4 k-points): 16 s on 4 vCPUs (AMD EPYC).", "Our DFT code, r²SCAN DFPT Γ-point phonons, permittivity and Born charges with their ground state (11 atoms, 100 k-points, further k-points of its own for the field's response): 35 s on 16 vCPUs (AMD EPYC).", "Our DFT code, r²SCAN DFPT Γ-point phonons with their ground state (11 atoms, 432 k-points): 59 s on 16 vCPUs (AMD EPYC).", "pydefect, finite-size charge corrections, 22 runs: 2 to 6 s each on 4 vCPUs, summing to 62 s.", "Our DFT code, r²SCAN relaxation of a supercell's atoms, to compare its spins, 2 runs (99 atoms, 1 k-point): 3.2 min (3 steps) and 12 min (spin-polarised, 7 steps) on 4 vCPUs (Intel Xeon).", "Its runs, timed or not, include those on the perfect crystal, and any on an element, but not those behind its hull of competing phases."]}}